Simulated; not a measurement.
{"formula": "MgFeF4", "space_group": "Cmmm", "property": "Bader charges", "method": {"name": "r²SCAN+U (U = 2.5 eV on Fe), with Bader's analysis of the density", "program": "our DFT code", "known_error": "In our tests on over 100 crystals, our DFT code's and VASP's mean charges of an element differed by 0.01 e in the median, and by about 0.3 e at most, in perchlorates, where our DFT code's match a calculation with all the electrons."}, "notes": ["A Bader charge is not an oxidation state: in a salt it's usually smaller, and in an alloy it also counts how the atoms share the space.", "Our own script averages the atoms' charges, and gives any maximum of the density on a bond between two like atoms of a non-metal or metalloid to those atoms.", "The remaining notes are on the crystal's structure and ground state.", "In our tests on five chlorides and bromides, the gap in r²SCAN with a U was up to 1.5 eV too narrow. We have tested no fluoride, whose gap may be several eV too narrow.", "r²SCAN+U can choose the wrong magnetic order, or give one to a crystal that really has none."], "caution": "The crystal's structure or ground state is in some doubt; see the notes after the results.", "values": {"mean_charges_e": {"Mg": 1.8, "Fe": 1.61, "F": -0.85}, "mean_basin_volumes_Å3": {"Mg": 4.6, "Fe": 9.5, "F": 13.8}}, "structure": {"cell": {"a": 6.608, "b": 6.663, "c": 3.155}, "sites": [["Mg", "2a", 0, 0, 0], ["Fe", "2c", 0.5, 0, 0.5], ["F", "4h", 0.1928, 0, 0.5], ["F", "4i", 0, 0.2935, 0]], "relaxed_in": "r²SCAN+U (U = 2.5 eV on Fe)", "starting_structure": "a calculated one from the Open Quantum Materials Database"}, "ground_state": {"method": "r²SCAN+U", "program": "our DFT code", "energy_above_hull_meV_per_atom": 13, "magnetic_order": "antiferromagnetic", "kind_of_order_is_decided_in_this_method": false}, "notes_on_the_results": {"notes": ["The remaining notes are on the crystal's structure and ground state.", "The magnetic order is undecided, since the lowest states are too close to rank with confidence.", "The gap depends on the order: in r²SCAN+U and on the same k-points, another state, with a net moment of 4.0 μB per formula unit, has a gap that is 0.19 eV narrower."]}, "run_times": {"this_property": ["Our DFT code, r²SCAN+U single point with Bader charges (12 atoms, 256 k-points, spin-polarised): 15 s on 16 vCPUs (AMD EPYC)."]}}